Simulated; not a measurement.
{"formula": "GeSi3", "space_group": "P-4m2", "property": "a dopant's or impurity's charge states, levels and formation energy", "of": {"defect": "Au on Si's site", "site": ["Si", "2g", 0, 0.5, 0.2549]}, "series": ["Guests on Si's site in GeSi3 (P-4m2)", "Au on Si's site in different crystals"], "results": {"r²SCAN": {"method": {"name": "r²SCAN supercell at one k-point, searched from several starting structures in PBEsol, corrected for its size, and set against HSE06's band edges, with the energies of the states that are stable or nearly so from a larger supercell of 96 atoms at four k-points", "program": "VASP 6.6.1 for the supercells and the alignment of the band edges, and our DFT code for the host's permittivities, gap in HSE06 and competing phases, with our own scripts for the search, the relaxations and the size correction", "known_error": "As it's run here, against 33 measured levels of 4d and 5d metals on a site (21 in Si or Ge), this method was 0.18 eV off on average, or 14% of the gap (35% at worst), and mostly too high, where guessing mid-gap is 26% off. Any that it didn't find in the gap (5) count as at its edge. That passed our mark. For impurities of all sorts it missed our pass mark in Ge, since it lacked over a fifth of the levels and it often mistook the change from one guest to another: 29 levels were 24% of the gap off on average, and mostly too high. The tests of the method as it's run here weren't blind: the calculation, and our rules for which values count, were refined after results on those cases had been seen, though nothing was fitted to them. Formation energies were checked only for 8 interstitial 3d metals in Si, and were 0.43 eV (16%) from measured ones on average, and mostly too low.", "formation_energies": "They are VASP's, all raised by 0.04 eV, which is our DFT code's difference from it on single points at a charge of 0, each with its own elements. That is because VASP's PAW files here are lighter."}, "values": {"host_band_gap_in_HSE06_eV": 0.92, "stable_charges": [1, 0, -1], "transition_levels": [{"charges": "+1/0", "above_valence_band_eV": 0.28, "below_conduction_band_eV": 0.64}, {"charges": "0/-1", "above_valence_band_eV": 0.65, "below_conduction_band_eV": 0.27}], "formation_energy_with_fermi_level_at_valence_band_top_eV": {"+1": 1.47, "0": 1.75, "-1": 2.4, "-2": 3.8}, "formation_energy_with_fermi_level_in_mid_gap_eV": 1.75, "growth_for_these_energies": {"favours_the_defect": "most", "chemical_potentials_from_elements_at_0_K_eV": {"Au": -0.02, "Si": 0.0}, "in_equilibrium_with": ["the phases into which the crystal would decompose, in its place", "elemental Si", "solid Au₄Si from OQMD"]}, "unpaired_electrons": {"+1": 2, "0": 1, "-1": 0}}, "bader_charges": {"method": "Bader's partition of r²SCAN's density in our DFT code, on VASP's structures and spins, in units of e. They are usually much smaller than formal charges.", "doubt": "For this defect, or for many in silicon, our DFT code warned of the partition, or left some electrons in basins without a nucleus. So all these charges may be far off.", "by_the_cell's_charge": {"+1": {"guest": -0.89, "atom_that_it_replaces": 0.17, "nearest_neighbours": [{"element": "Ge", "count": 2, "mean_charge": -0.15}, {"element": "Si", "count": 2, "mean_charge": 0.31, "in_the_perfect_crystal": 0.05}]}, "0": {"guest": -0.99, "atom_that_it_replaces": 0.17, "nearest_neighbours": [{"element": "Ge", "count": 2, "mean_charge": -0.1}, {"element": "Si", "count": 2, "mean_charge": 0.44, "in_the_perfect_crystal": 0.05}]}, "−1": {"guest": -1.03, "atom_that_it_replaces": 0.17, "nearest_neighbours": [{"element": "Ge", "count": 2, "mean_charge": -0.09}, {"element": "Si", "count": 2, "mean_charge": 0.57, "in_the_perfect_crystal": 0.05}]}}}, "second_code": {"method": "Our DFT code repeated the stable states in r²SCAN as single points on VASP's structures and spins, with its own PAW files and its own energies of the elements. It then searched each for a lower electronic state, with the spin free and the atoms held. The structures, the band edges, any change in a larger supercell and any hydrogen-like estimate are taken from the first calculation, so those aren't checked.", "levels_above_valence_band": {"(+1/0)": {"VASP_eV": 0.28, "dft_eV": 0.29, "difference_as_percent_of_the_gap": 0.9}, "(0/−1)": {"VASP_eV": 0.65, "dft_eV": 0.65, "difference_as_percent_of_the_gap": -0.2}}, "formation_energy_from_the_elements_in_mid_gap": {"VASP_eV": 1.69, "dft_eV": 1.73, "difference_as_percent": 2.2}, "search_by_charge": {"+1": "It found no state more than 0.05 eV lower.", "0": "It found no state more than 0.05 eV lower.", "−1": "It found no state more than 0.05 eV lower."}}, "g0w0": {"method": "Our DFT code ran G₀W₀ from r²SCAN, without spin–orbit coupling, on the host's own cell, with a k-mesh of 4×4×3, and on the defect's closed shells, with the supercell's 48 sites and one k-point. A closed shell's quasiparticle gives the level with the atoms held, and our own code corrects that for the cell's size, taking its charge as a point. VASP's energy of the relaxation that follows is added where an electron leaves, and subtracted where one arrives. A level that takes several electrons at once is the mean of its steps. These levels weren't converged in the cell's size or checked against measurements, and a d or f level can depend strongly on the functional from which G₀W₀ starts.", "host's_gap_eV": 1.05, "levels": {"(0/−1)": {"r²SCAN's_level_as_percent_of_HSE06's_gap": 70, "G₀W₀'s_level_above_its_valence_band_eV": 0.69, "as_percent_of_its_gap": 65, "steps": [{"from_charge": -1, "to_charge": 0, "G₀W₀'s_level_with_the_atoms_held_eV": 0.55, "r²SCAN's_relaxation_energy_eV": 0.11, "change_in_a_larger_supercell_eV": 0.03}]}}}}, "HSE06": {"method": {"name": "HSE06 supercell at one k-point, with the atoms relaxed from where r²SCAN left them after a search in PBEsol, and corrected for its size, with r²SCAN's changes of energy in a larger supercell of 96 atoms at four k-points", "program": "Our DFT code, after the semilocal runs in VASP 6.6.1, with our own scripts for the search, the relaxations and the size correction", "known_error": "As it's run here, against 33 measured levels of 4d and 5d metals on a site (21 in Si or Ge), this method was 0.12 eV off on average, or 10% of the gap (32% at worst), and mostly too high, where guessing mid-gap is 26% off. Any that it didn't find in the gap (6) count as at its edge. That passed our mark. For impurities of all sorts it missed our pass mark in Ge, since it lacked over a fifth of the levels and it often mistook the change from one guest to another: 30 levels were 24% of the gap off on average, and mostly too high. The tests of the method as it's run here weren't blind: the calculation, and our rules for which values count, were refined after results on those cases had been seen, though nothing was fitted to them."}, "values": {"host_band_gap_eV": 0.91, "stable_charges": [1, 0, -1], "transition_levels": [{"charges": "+1/0", "above_valence_band_eV": 0.21, "below_conduction_band_eV": 0.71}, {"charges": "0/-1", "above_valence_band_eV": 0.58, "below_conduction_band_eV": 0.34}]}}, "DD-RSH-CAM": {"method": {"name": "DD-RSH-CAM supercell at one k-point, with the atoms relaxed from where r²SCAN left them after a search in PBEsol, and corrected for its size, with r²SCAN's changes of energy in a larger supercell of 96 atoms at four k-points", "program": "Our DFT code, after the semilocal runs in VASP 6.6.1, with our own scripts for the search, the relaxations and the size correction", "known_error": "As it's run here, against 31 measured levels of 4d and 5d metals on a site (21 in Si or Ge), this method was 0.17 eV off on average, or 13% of the gap (32% at worst), and mostly too high, where guessing mid-gap is 25% off. Any that it didn't find in the gap (6) count as at its edge. That passed our mark. It gave no value for 2 more. For impurities of all sorts it missed our pass mark in Ge, since it lacked over a fifth of the levels and it often mistook the change from one guest to another: 30 levels were 23% of the gap off on average, and mostly too high. The tests of the method as it's run here weren't blind: the calculation, and our rules for which values count, were refined after results on those cases had been seen, though nothing was fitted to them."}, "values": {"host_band_gap_eV": 0.86, "stable_charges": [1, 0, -1], "transition_levels": [{"charges": "+1/0", "above_valence_band_eV": 0.21, "below_conduction_band_eV": 0.66}, {"charges": "0/-1", "above_valence_band_eV": 0.58, "below_conduction_band_eV": 0.29}]}}}, "formation_energy_from_the_elements_in_mid_gap": {"about": "The guest comes from its element at 0 K, and any atom that it replaces returns to its own, so no compound limits their chemical potentials. The Fermi level is in the middle of HSE06's gap, and each method has its own lowest charge there. The elements have r²SCAN's structures and magnetic orders in each method, but for weak moments and moves worth under 0.05 eV, and any change that r²SCAN found in a larger supercell is added in each. Unless it's noted otherwise, the r²SCAN and rev-vdW-DF2 values are VASP's, shifted by our DFT code's difference from it on single points in r²SCAN. The HSE06 value comes from the same code and supercells as its levels, with no dispersion forces. The rev-vdW-DF2 value comes from single points in VASP on r²SCAN's structures and spins, at each charge within 0.5 eV of the lowest in r²SCAN. HSE06's and rev-vdW-DF2's formation energies haven't been checked against measurements.", "r²SCAN": {"program": "VASP, shifted towards our DFT code", "charge": 0, "energy_eV": 1.73}, "HSE06": {"program": "our DFT code", "charge": 0, "energy_eV": 1.97, "by_charge_with_fermi_level_at_valence_band_top_eV": {"+1": 1.77, "0": 1.97, "−1": 2.55}}, "rev-vdW-DF2": {"program": "VASP, shifted towards our DFT code", "charge": 0, "energy_eV": 1.56}, "agreement": {"on_the_sign": "they agree", "spread_eV": 0.41, "spread_as_percent_of_the_mean_size": 23}}, "explaining_quantities": {"about": "These are for the first supercell, and the charges that came out stable, except those whose energy is only an estimate. Each functional relaxes from the last one's structure, and stops once it's predicted to gain under 8 meV more (16 in r²SCAN, after its first step), so distances may be a few hundredths of an Å off its own minimum, or still the last one's. One k-point can split bonds that should be equal, by as much as 6% for a soft centre in a narrow gap, and so a splitting of that size doesn't show a real distortion. A guest's move off its site may be false too. Orbitals are Kohn–Sham ones at the supercell's one k-point, which misses the band edges, and count from that functional's own valence-band top with no correction for the cell's charge, so they aren't transition levels. The nearest atoms needn't all be bonded.", "host_band_edges_on_r²SCAN's_structure_with_the_mean_potentials_aligned": {"r²SCAN": {"valence_band_top_eV": 0.0, "conduction_band_bottom_eV": 0.57}, "HSE06": {"valence_band_top_eV": -0.23, "conduction_band_bottom_eV": 0.69}}, "host_static_permittivity_in_r²SCAN_principal_values": [12.4, 12.4, 12.4], "r²SCAN": {"moments_and_shares": "within VASP's atomic spheres", "nearest_atoms_of_the_replaced_atom_Å": {"Si": [2.36, 2.36], "Ge": [2.39, 2.39]}, "by_charge": {"+1": {"no_atom_moved_in_this_functional": true, "nearest_atoms_Å": {"Si": [2.4, 2.4], "Ge": [2.51, 2.52]}, "guest_off_its_site_Å": 0.06, "largest_move_of_a_host_atom_Å": 0.11, "the_cell's_moment_μB": 2, "moment_on_the_guest_μB": 0.23, "highest_filled_orbital": {"eV": -0.14, "percent_on_the_guest": 21}, "lowest_empty_orbital": {"eV": 0.2, "percent_on_the_guest": 25}}, "0": {"no_atom_moved_in_this_functional": true, "nearest_atoms_Å": {"Si": [2.35, 2.36], "Ge": [2.51, 2.52]}, "guest_off_its_site_Å": 0.18, "largest_move_of_a_host_atom_Å": 0.14, "the_cell's_moment_μB": 1, "moment_on_the_guest_μB": 0.12, "highest_filled_orbital": {"eV": 0.09, "percent_on_the_guest": 24}, "lowest_empty_orbital": {"eV": 0.37, "percent_on_the_guest": 26}}, "-1": {"no_atom_moved_in_this_functional": true, "nearest_atoms_Å": {"Si": [2.35, 2.35], "Ge": [2.49, 2.49]}, "guest_off_its_site_Å": 0.16, "largest_move_of_a_host_atom_Å": 0.17, "the_cell's_moment_μB": 0, "highest_filled_orbital": {"eV": 0.18, "percent_on_the_guest": 26}, "lowest_empty_orbital": {"eV": 0.75, "percent_on_the_guest": 21}}}}, "HSE06": {"moments_and_shares": "Hirshfeld's and Voronoi's, in our DFT code", "nearest_atoms_of_the_replaced_atom_Å": {"Si": [2.36, 2.36], "Ge": [2.39, 2.39]}, "by_charge": {"+1": {"nearest_atoms_Å": {"Si": [2.43, 2.43], "Ge": [2.55, 2.55]}, "guest_off_its_site_Å": 0.07, "largest_move_of_a_host_atom_Å": 0.13, "the_cell's_moment_μB": 2, "moment_on_the_guest_μB": 0.4, "highest_filled_orbital": {"eV": -0.1, "percent_on_the_guest": 14}, "lowest_empty_orbital": {"eV": 0.57, "percent_on_the_guest": 17}}, "0": {"nearest_atoms_Å": {"Si": [2.37, 2.38], "Ge": [2.54, 2.54]}, "guest_off_its_site_Å": 0.19, "largest_move_of_a_host_atom_Å": 0.16, "the_cell's_moment_μB": 1, "moment_on_the_guest_μB": 0.2, "highest_filled_orbital": {"eV": 0.12, "percent_on_the_guest": 16}, "lowest_empty_orbital": {"eV": 0.71, "percent_on_the_guest": 17}}, "-1": {"nearest_atoms_Å": {"Si": [2.37, 2.37], "Ge": [2.51, 2.51]}, "guest_off_its_site_Å": 0.16, "largest_move_of_a_host_atom_Å": 0.18, "the_cell's_moment_μB": 0, "highest_filled_orbital": {"eV": 0.2, "percent_on_the_guest": 16}, "lowest_empty_orbital": {"eV": 1.12, "percent_on_the_guest": 15}}}}, "DD-RSH-CAM": {"moments_and_shares": "Hirshfeld's and Voronoi's, in our DFT code", "nearest_atoms_of_the_replaced_atom_Å": {"Si": [2.36, 2.36], "Ge": [2.39, 2.39]}, "by_charge": {"+1": {"nearest_atoms_Å": {"Si": [2.43, 2.43], "Ge": [2.55, 2.55]}, "guest_off_its_site_Å": 0.07, "largest_move_of_a_host_atom_Å": 0.14, "the_cell's_moment_μB": 2, "moment_on_the_guest_μB": 0.38, "highest_filled_orbital": {"eV": -0.08, "percent_on_the_guest": 14}, "lowest_empty_orbital": {"eV": 0.57, "percent_on_the_guest": 16}}, "0": {"nearest_atoms_Å": {"Si": [2.38, 2.39], "Ge": [2.54, 2.55]}, "guest_off_its_site_Å": 0.19, "largest_move_of_a_host_atom_Å": 0.16, "the_cell's_moment_μB": 1, "moment_on_the_guest_μB": 0.19, "highest_filled_orbital": {"eV": 0.13, "percent_on_the_guest": 15}, "lowest_empty_orbital": {"eV": 0.71, "percent_on_the_guest": 16}}, "-1": {"nearest_atoms_Å": {"Si": [2.37, 2.38], "Ge": [2.51, 2.51]}, "guest_off_its_site_Å": 0.15, "largest_move_of_a_host_atom_Å": 0.18, "the_cell's_moment_μB": 0, "highest_filled_orbital": {"eV": 0.2, "percent_on_the_guest": 15}, "lowest_empty_orbital": {"eV": 1.13, "percent_on_the_guest": 13}}}}}, "structure": {"host": {"relaxed_in": "r²SCAN", "relaxed_by": "our DFT code", "cell": {"a": 3.886, "c": 5.493}, "sites": [["Ge", "1a", 0, 0, 0], ["Si", "1c", 0.5, 0.5, 0.5], ["Si", "2g", 0, 0.5, 0.2549]], "starting_structure": "an ordered model of a disordered alloy, made by putting other elements into a structure from the Materials Project or the Crystallography Open Database and relaxing it with the learned potential PET-OMat"}, "defect_in_r²SCAN": {"supercell_vectors_Å": [[-3.886, -7.771, -5.493], [3.886, -7.771, 5.493], [-7.771, 3.886, 5.493]], "the_16_nearest_atoms_from_the_guest_by_charge_Å": {"+1": [["Si", 2.0, 0.0, 1.32], ["Si", -2.01, 0.0, 1.32], ["Ge", 0.01, -1.96, -1.57], ["Ge", 0.0, 1.97, -1.56], ["Si", -1.95, -1.95, 2.64], ["Si", -1.95, 1.95, 2.64], ["Si", 1.94, 1.96, 2.64], ["Si", 1.95, -1.96, 2.64], ["Si", 0.0, -3.83, -0.04], ["Si", -0.01, 3.84, -0.03], ["Si", -3.9, 0.0, -0.08], ["Si", 3.9, 0.01, -0.05], ["Si", -1.97, -1.95, -2.89], ["Si", -1.96, 1.95, -2.9], ["Si", 1.98, 1.94, -2.89], ["Si", 1.98, -1.94, -2.9]], "0": [["Si", 2.06, 0.0, 1.14], ["Si", -2.09, 0.0, 1.1], ["Ge", -0.03, -1.9, -1.64], ["Ge", -0.04, 1.92, -1.63], ["Si", -1.98, -1.91, 2.48], ["Si", -1.99, 1.91, 2.48], ["Si", 1.95, 1.92, 2.51], ["Si", 1.96, -1.92, 2.51], ["Si", 0.01, -3.82, -0.15], ["Si", -0.05, 3.82, -0.14], ["Si", 3.97, 0.01, -0.15], ["Si", -4.02, 0.0, -0.18], ["Si", 1.93, 1.93, -2.98], ["Si", 1.94, -1.93, -2.99], ["Si", -1.99, -1.95, -2.99], ["Si", -1.99, 1.94, -3.0]], "-1": [["Si", 2.01, 0.02, 1.22], ["Si", -2.03, 0.02, 1.2], ["Ge", 0.01, -1.83, -1.69], ["Ge", -0.02, 1.85, -1.67], ["Si", 0.02, -3.74, -0.16], ["Si", -1.98, -1.9, 2.54], ["Si", 1.99, -1.9, 2.55], ["Si", -0.03, 3.76, -0.15], ["Si", 1.97, 1.95, 2.56], ["Si", -2.0, 1.93, 2.55], ["Si", 3.92, 0.03, -0.09], ["Si", -3.93, -0.01, -0.14], ["Si", 1.95, 1.95, -3.0], ["Si", 1.97, -1.95, -3.01], ["Si", -1.97, -1.96, -3.01], ["Si", -1.97, 1.97, -3.02]]}}}, "notes": {"on all the methods": ["Charges from +3 to −3 were calculated, in a supercell of 48 atoms whose images lie 10.3 Å apart. There, at one mean-value k-point, away from Γ, VASP relaxed 87 defect structures with PBEsol, and then, with r²SCAN, the best at each charge that the defect held. A relaxation stops, often at its first step in the second functional, once it is predicted to gain under 4 meV more in the first or 8 meV in the second (16 after its first step), and that gain is counted. One that runs out of steps may have up to 50 meV left. The size correction (after Kumagai and Oba) uses a static permittivity of 12.4. Of the structures in PBEsol, 44 began from random distortions on the reported site, at charges of +2, +1, 0, −1 and −2. Where PBEsol left other forms near the best there, the lowest few were relaxed in r²SCAN too. That stage found no clearly lower state that is counted. Since the first supercell's size can decide between close structures, one more of them, at a charge of 0, was relaxed in r²SCAN in a larger one too. No clearly lower state came of that. Each of two sites of Si had its own search through the charges. The numbers here are for the site Si2, on which the defect costs least in r²SCAN, to within 0.05 eV, at a charge of 0.", "The levels on the other site are only for information, and are from r²SCAN's energies in the first supercell, counted from HSE06's valence-band top. On Si1 it costs 0.02 eV more in mid-gap, and has (+1/0) at 0.38 eV; (0/−1) at 0.68 eV, though not all of that is settled.", "Only the nearest neighbours are listed, so longer bonds may be left out.", "An element's sites are numbered in the order in which the structure lists them.", "Every value leaves out spin–orbit coupling, which in r²SCAN narrows the host's gap by 0.04 eV (7%). It is strong in the 5d shell of Au, so any level or spin that involves that shell is less sure.", "The host was relaxed with its symmetry kept. On a coarser k-mesh that both codes took, VASP's gap with the supercell's PAW files differs from our DFT code's in HSE06 by +0.010 eV (+1.1%), and in DD-RSH-CAM by +0.031 eV (+3.5%).", "DD-RSH-CAM's share of exact exchange comes from the electronic permittivity in r²SCAN, and wasn't made self-consistent. Fitted to the screening in the random-phase approximation on r²SCAN's bands, its inverse range is 1.23 Å⁻¹.", "The search can still miss a lower structure. In 91 settled defects of a random sample, twelve further random starting structures at each charge that they held lowered the least energy at some Fermi level by over 0.1 eV in 11, in r²SCAN's first supercell. The median of those falls was 0.4 eV (17% of the gap), and the largest 1.9 eV. Counting unstable charges too, 27 of 424 states fell by over 0.1 eV. This record's values include no such further random structures.", "To scale any error here, 0.1 eV is 11% of this crystal's gap in HSE06. The tests and other runs of ours that the methods' notes cite mostly used earlier builds of the programs."], "on r²SCAN": ["Aligned by the mean electrostatic potential, HSE06's valence-band top lies 0.23 eV below r²SCAN's, and its conduction-band bottom 0.12 eV above r²SCAN's, whose gap is 0.57 eV with the supercell's settings. Unless it is said below, a deep level stays put while those edges move, so its depth changes by that edge's shift.", "With r²SCAN, VASP also relaxed the states that are stable or nearly so in a larger supercell, of 96 atoms whose images lie 13.5 Å apart, and corrected them likewise. That changed their energies by +0.29 eV at +1, +0.32 eV at 0 and +0.35 eV at −1. In that cell they and the perfect crystal were last relaxed with four k-points in place of one, which by itself changed their energies by up to 0.14 eV. The results include those changes, while the structures and the relaxation that follows a capture are the first cell's. Any other charge takes the change of the nearest one that was repeated. Counting from the valence-band top, the first cell alone gave (+1/0) at 0.25 eV; (0/−1) at 0.62 eV. A still larger cell might move the formation energy by up to as much again, either way.", "At a charge of −1, it has 2 Si at 2.35 Å and 2 Ge at 2.49 Å, where Si had 2 Si at 2.36 Å and 2 Ge at 2.39 Å. At a charge of 0, with one unpaired electron and 49% of the atoms' spin on one Au and two Ge, it has 2 Si at 2.36 Å and 2 Ge at 2.51 Å, where Si had 2 Si at 2.36 Å and 2 Ge at 2.39 Å. At a charge of +1, with two unpaired electrons and 48% of the atoms' spin on one Au and two Si, it has 2 Si at 2.40 Å and 2 Ge at 2.52 Å, where Si had 2 Si at 2.36 Å and 2 Ge at 2.39 Å.", "These energies put the crystal 8 meV per atom above its competing phases of other formulas, which is within the functional's error, so it is taken as level with them, which narrows the chemical potentials' range or fixes them.", "At a charge of +1 the defect can capture an electron from the conduction-band bottom, which frees 0.64 eV. The atoms then move, by 2.5 amu^½ Å in mass-weighted distance, and give 0.07 eV to phonons, so the emission peaks at 0.57 eV. They relax too little within the cell for the phonons' energy to be told from noise, but by a classical estimate the band is 0.15 eV wide at half its height at 300 K. As it came, that energy is 32 meV, for a Huang–Rhys factor of 2.3, which is only for information. The two states' parabolas cross 1.1 eV up, which is the classical barrier to capture without light. Any error in HSE06's gap passes into these energies. This isn't the light of a transition within Au's own d or f shells, which wasn't calculated. With so little relaxation the barrier can't be told from noise either. In our tests of an earlier version of this method in GaN, emission peaks were 0.15 to 0.9 eV too low, or 4 to 26% of its gap.", "Where Au has a partly filled d or f shell, its levels are less sure, since r²SCAN misplaces such a shell.", "These numbers aren't settled, and are only for information. With the Fermi level at the valence-band top, the formation energy came out at 2.64 eV at a charge of +3 and 1.84 eV at +2.", "With the Fermi level at the valence-band top, the formation energy is 5.64 eV at a charge of −3. By these runs that charge is never stable, and in a larger cell the defect may not keep it.", "At a charge of −2, where it isn't stable, the last carriers may be the band's own, which only so small a cell holds near the defect.", "The chemical potentials rest on energies at 0 K in r²SCAN, by our DFT code, of the elements, the host and any competing phases, each relaxed within its symmetry and searched for lower magnetic states in small cells. Those phases were picked from lists of known and predicted crystals by earlier calculations and learned potentials' estimates, so one may have been missed. Unmeasured cells that seem to be only the host with a little of the guest weren't counted.", "The potentials depend on a compound of which our lists have no measured structure. If it isn't really so stable, the defect would usually cost less."], "on HSE06": ["Our DFT code then relaxed the perfect cell and eight of the defect's structures in HSE06, on the same lattice. The perfect cell's atoms hardly moved. The valence-band top and the gap of 0.91 eV are HSE06's by our DFT code for the crystal's own cell, whose atoms were relaxed likewise, but on a k-mesh and with its symmetry kept. That narrowed the gap by 0.01 eV.", "At each structure's end our DFT code searched for a lower electronic state, with the net spin free. The atoms were held in that search, so it can miss a state that is lower only once they have moved. For the states that count it found none more than 0.03 eV lower.", "With r²SCAN, VASP also relaxed the states that are stable or nearly so in a larger supercell, of 96 atoms whose images lie 13.5 Å apart, and corrected them likewise. That changed their energies by +0.29 eV at +1, +0.32 eV at 0 and +0.35 eV at −1. In that cell they and the perfect crystal were last relaxed with four k-points in place of one, which by itself changed their energies by up to 0.14 eV. HSE06 wasn't run in that cell, and its energies at those charges are given the same changes. Any other charge takes the change of the nearest one that was repeated.", "As the Fermi level rises through the gap, the defect's charge goes from +1 to 0, then −1. (+1/0) lies 0.21 eV above the valence-band top and 0.71 eV below the conduction-band bottom. (0/−1) lies 0.58 eV above the valence-band top and 0.34 eV below the conduction-band bottom.", "Counting from the valence-band top, the study from r²SCAN's energies, in HSE06's gap of 0.92 eV on r²SCAN's structure, has (+1/0) at 0.28 eV; (0/−1) at 0.65 eV.", "At a charge of −1, it has 2 Si at 2.37 Å and 2 Ge at 2.51 Å, where Si had 2 Si at 2.36 Å and 2 Ge at 2.39 Å. At a charge of 0, with one unpaired electron and 49% of the atoms' spin on one Au, two Ge and one Si, it has 2 Si at 2.38 Å and 2 Ge at 2.54 Å, where Si had 2 Si at 2.36 Å and 2 Ge at 2.39 Å. At a charge of +1, with two unpaired electrons and 45% of the atoms' spin on one Au and two Si, it has 2 Si at 2.43 Å and 2 Ge at 2.55 Å, where Si had 2 Si at 2.36 Å and 2 Ge at 2.39 Å.", "The defect's own relaxation in HSE06 gained 0.02 eV at +3, 0.03 eV at +2, 0.02 eV at +1, 0.01 eV at 0, 0.01 eV at −1, 0.00 eV at −2 and 0.03 eV at −3.", "At a charge of −1 the defect can capture a hole from the valence-band top, which frees 0.58 eV. The atoms then move, by 2.1 amu^½ Å in mass-weighted distance, and give 0.08 eV to phonons, so the emission peaks at 0.50 eV. By the forces that set off that motion, the phonons' mean energy is 32 meV, and so the Huang–Rhys factor is 2.5. That makes the band 0.12 eV wide at half its height in the cold, and 0.16 eV at 300 K. The two states' parabolas cross 0.76 eV up, which is the classical barrier to capture without light. Any error in HSE06's gap passes into these energies. Stiff modes rule the phonons' mean energy, so the Huang–Rhys factor is a lower bound. This isn't the light of a transition within Au's own d or f shells, which wasn't calculated. This hybrid's light, as it's calculated here, wasn't checked against measurement.", "Where Au has a partly filled d or f shell, its levels are less sure, since its starting structures and spins come from semilocal functionals, and a hybrid too can misplace such a shell."], "on DD-RSH-CAM": ["Our DFT code then relaxed the perfect cell and eight of the defect's structures in DD-RSH-CAM, on the same lattice. The perfect cell's atoms hardly moved. The valence-band top and the gap of 0.86 eV are DD-RSH-CAM's by our DFT code for the crystal's own cell, whose atoms were relaxed likewise, but on a k-mesh and with its symmetry kept. That narrowed the gap by 0.03 eV. DD-RSH-CAM's share of exact exchange falls from 100% at short range to 8% at long range, which is the inverse of the crystal's electronic permittivity, and is half way between at 0.4 Å.", "At each structure's end our DFT code searched for a lower electronic state, with the net spin free. The atoms were held in that search, so it can miss a state that is lower only once they have moved. For the states that count it found none more than 0.03 eV lower.", "With r²SCAN, VASP also relaxed the states that are stable or nearly so in a larger supercell, of 96 atoms whose images lie 13.5 Å apart, and corrected them likewise. That changed their energies by +0.29 eV at +1, +0.32 eV at 0 and +0.35 eV at −1. In that cell they and the perfect crystal were last relaxed with four k-points in place of one, which by itself changed their energies by up to 0.14 eV. DD-RSH-CAM wasn't run in that cell, and its energies at those charges are given the same changes. Any other charge takes the change of the nearest one that was repeated.", "As the Fermi level rises through the gap, the defect's charge goes from +1 to 0, then −1. (+1/0) lies 0.21 eV above the valence-band top and 0.66 eV below the conduction-band bottom. (0/−1) lies 0.58 eV above the valence-band top and 0.29 eV below the conduction-band bottom.", "Counting from the valence-band top, the study from r²SCAN's energies, in HSE06's gap of 0.9 eV, has (+1/0) at 0.28 eV; (0/−1) at 0.65 eV. That puts (+1/0) 0.64 eV and (0/−1) 0.27 eV below HSE06's conduction-band bottom.", "At a charge of −1, it has 2 Si at 2.37 Å and 2 Ge at 2.51 Å, where Si had 2 Si at 2.36 Å and 2 Ge at 2.39 Å. At a charge of 0, with one unpaired electron and 47% of the atoms' spin on one Au, two Ge and one Si, it has 2 Si at 2.38 Å and 2 Ge at 2.54 Å, where Si had 2 Si at 2.36 Å and 2 Ge at 2.39 Å. At a charge of +1, with two unpaired electrons and 43% of the atoms' spin on one Au and two Si, it has 2 Si at 2.43 Å and 2 Ge at 2.55 Å, where Si had 2 Si at 2.36 Å and 2 Ge at 2.39 Å.", "The defect's own relaxation in DD-RSH-CAM gained 0.03 eV at +3, 0.03 eV at +2, 0.02 eV at +1, 0.01 eV at 0, 0.01 eV at −1, 0.01 eV at −2 and 0.01 eV at −3.", "At a charge of −1 the defect can capture a hole from the valence-band top, which frees 0.58 eV. The atoms then move, by 2.1 amu^½ Å in mass-weighted distance, and give 0.09 eV to phonons, so the emission peaks at 0.49 eV. By the forces that set off that motion, the phonons' mean energy is 30 meV, and so the Huang–Rhys factor is 2.9. That makes the band 0.12 eV wide at half its height in the cold, and 0.16 eV at 300 K. The two states' parabolas cross 0.71 eV up, which is the classical barrier to capture without light. Any error in DD-RSH-CAM's gap passes into these energies. Stiff modes rule the phonons' mean energy, so the Huang–Rhys factor is a lower bound. This isn't the light of a transition within Au's own d or f shells, which wasn't calculated. This hybrid's light, as it's calculated here, wasn't checked against measurement.", "Where Au has a partly filled d or f shell, its levels are less sure, since its starting structures and spins come from semilocal functionals, and a hybrid too can misplace such a shell."]}, "run_times": ["HSE06 single point, with a search for lower states, in our DFT code, 2 runs (48 atoms): 103 to 433 s each on 8 vCPUs (Intel Xeon).", "HSE06 relaxation, with a search for lower states, in our DFT code, 9 runs (48 atoms): 96 to 507 s each on 8 vCPUs (AMD EPYC, Intel Xeon).", "HSE06 band edges of the host in our DFT code, 2 runs (4 atoms): 7 to 33 s each on 16 vCPUs (Intel Xeon).", "HSE06 relaxation of the host's own cell in our DFT code (4 atoms): 11 s on 8 vCPUs (Intel Xeon).", "DD-RSH-CAM single point, with a search for lower states, in our DFT code, 2 runs (48 atoms): 131 to 204 s each on 8 vCPUs (AMD EPYC, Intel Xeon).", "DD-RSH-CAM relaxation, with a search for lower states, in our DFT code, 9 runs (48 atoms): 64 to 1,568 s each on 8 vCPUs (AMD EPYC, Intel Xeon).", "DD-RSH-CAM band edges of the host in our DFT code, 2 runs (4 atoms): 8 to 38 s each on 16 vCPUs (Intel Xeon).", "DD-RSH-CAM relaxation of the host's own cell in our DFT code (4 atoms): 11 s on 8 vCPUs (AMD EPYC).", "HSE06 single point of a reference in our DFT code, 2 runs (1 to 2 atoms): 7 to 9 s each on 8 vCPUs (AMD EPYC).", "r²SCAN single point, with a search for lower states, in our DFT code, 4 runs (48 atoms): 41 to 294 s each on 8 vCPUs (AMD EPYC, Intel Xeon).", "r²SCAN single point of a reference in our DFT code, 2 runs (1 to 2 atoms): 2 to 3 s each on 8 vCPUs (AMD EPYC).", "G₀W₀ of the host in our DFT code (4 atoms): 34 s on 16 vCPUs (Intel Xeon).", "G₀W₀ of a doped supercell in our DFT code (48 atoms): 48 s on 16 vCPUs (Intel Xeon)."]}